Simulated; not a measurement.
{"formula": "MnPdCu4", "space_group": "C2/m", "property": "orbital make-up of the electronic states", "method": {"name": "r²SCAN, with Löwdin's projections of the states", "program": "our DFT code", "known_error": "In our tests on 61 crystals, our DFT code and VASP agreed within 0.05 eV on a centre and 1 point on a share nine times in ten, but another choice of orbitals often changes a share by 10 to 60% of itself, and typically moves a centre by 0.1 eV, or by 0.3 for an early metal's d and 0.7 for a metal's p."}, "notes": ["Our DFT code projects the states on free atoms' orbitals, made orthogonal by Löwdin's method, and our own script averages over energy, so counts and shares are approximate.", "A shell's centre is the mean energy of the middle 80% of its filled states, over all its element's atoms, and its marks are the means around their 10% and 90% points. Its count includes its share of the bonds, so a formally empty shell has one too.", "Energies are from the Fermi level, and states are counted down to −12 eV. A shell may have gaps between its marks, so its centre is a mean and needn't be a level. Weight in a distant band can pull a mark far out, and the centre too.", "Densities of states are of both spins, and are converged to about 5%, except beside narrow peaks and in dips. Those at the Fermi level are averaged over about 0.1 eV, so beside a steep edge they take in its tail.", "The remaining notes are on the crystal's structure and ground state.", "r²SCAN can give a metal moments that are too large, or that the real one lacks, and can choose the wrong order."], "caution": "Some of these results are doubtful; see the notes after them.", "values": {"filled_shells": {"Mn 3d": {"electrons_per_atom": 5.5, "centre_eV": -3.36, "lower_mark_eV": -5.1, "upper_mark_eV": -1.5}, "Pd 4d": {"electrons_per_atom": 9.5, "centre_eV": -3.36, "lower_mark_eV": -5.2, "upper_mark_eV": -1.4}, "Cu 3d": {"electrons_per_atom": 9.8, "centre_eV": -3.0, "lower_mark_eV": -4.5, "upper_mark_eV": -1.8}}, "states_at_the_fermi_level_per_eV_per_atom": 0.32, "mean_states_per_eV_per_atom_in_ranges_from_the_fermi_level": {"−1.5 to 0 eV": 0.48, "−0.3 to 0 eV": 0.35, "0 to 0.3 eV": 0.3, "0 to 1.5 eV": 0.42}, "shares_at_the_fermi_level_percent": {"Cu 3d": 19, "Mn 3d": 16, "Pd 4d": 10, "the rest": 55}, "states_at_the_fermi_level_per_eV_per_atom_of_its_element": {"Mn 3d": 0.3, "Pd 4d": 0.18, "Cu 3d": 0.094}}, "structure": {"cell": {"a": 8.373, "b": 3.652, "c": 5.239, "beta": 108.84}, "sites": [["Mn", "2a", 0, 0, 0], ["Pd", "2c", 0, 0, 0.5], ["Cu", "4i", 0.3291, 0, 0.1636], ["Cu", "4i", 0.3303, 0, 0.6669]], "relaxed_in": "r²SCAN", "starting_structure": "a calculated one from the Alexandria database"}, "ground_state": {"method": "r²SCAN", "program": "our DFT code", "energy_above_hull_meV_per_atom": 77, "magnetic_order": "ferromagnetic"}, "notes_on_the_results": {"notes": ["Within 1.5 eV of the Fermi level the density of states, per eV and atom and averaged over about 0.1 eV, is highest (1.47) at the lower end of that range. Within 1.5 eV of the Fermi level it is lowest (0.30) at +0.15 eV.", "The rest of the states lies in shells that aren't named, such as most elements' outer s, or in no orbital, as between the atoms. At the Fermi level it is so large that the named shells are a poor description. Most metals' empty p shells aren't projected on, so their neighbours' counts and shares take in part of that weight."]}, "run_times": {"this_property": ["Our DFT code, r²SCAN single point with density of states (6 atoms, 847 k-points, 5,200-point k-mesh for the density of states, spin-polarised): 75 s on 16 vCPUs (AMD EPYC)."]}}